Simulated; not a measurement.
{"formula": "NaMn2GaSe4", "space_group": "Pmn2_1", "property": "magnetic ordering temperature, exchange couplings and magnons", "method": {"name": "r²SCAN linear response, with a classical Monte Carlo", "program": "The DFT code and UppASD 6.0.2", "known_error": "On insulators it came within a fifth of the measured ordering temperature for 10 of 16 in our first test, but within a quarter for only 3 of 11 in a second, where it gave 0.5 to 5 times the measured one."}, "notes": ["The spins are turned slightly, with all the electrons free to relax, and the energy is mapped on E = −Σ J e·e over pairs of unit vectors, so a positive J favours parallel spins.", "The magnons are from linear spin-wave theory without anisotropy.", "The response is on a k-mesh of 54 points, with 172 empty bands and a smearing of 0.05 eV.", "The Curie–Weiss temperature is much rougher than an ordering temperature, and can have the wrong sign where couplings compete.", "A coupling's neighbours are the number of such pairs that an atom of its first site has, on average.", "With the same couplings, quantum spins S would have mean-field and Curie–Weiss temperatures (S + 1)/S times as large as these classical ones.", "For Cr, Mn, Fe and Ni, r²SCAN's couplings are about 1.1 to 1.7 times too strong (judging by Alaei et al., arXiv:2504.15764). Classical spins order too low, which partly hides that in the temperature.", "The remaining notes are on the crystal's structure and ground state.", "Without a U, the gap in r²SCAN+rVV10 of a compound with moments on an open d shell can be several times too narrow.", "r²SCAN+rVV10 can choose the wrong magnetic order, or give one to a crystal that really has none."], "values": {"neel_temperature_K": 143, "mean_field_temperature_K": 250, "curie_weiss_temperature_K": -278, "model_keeps_the_order": true, "magnon_bandwidth_meV": 27, "fastest_magnon_speed_km_per_s": 13, "slowest_magnon_speed_km_per_s": 4.0, "mean_spins_with_what_they_induce_μB": {"Mn": 4.89}, "chief_couplings": [{"pair": "Mn–Mn", "distance_Å": 4.13, "neighbours": 2, "spins": "opposed", "J_meV": -14.7}, {"pair": "Mn–Mn", "distance_Å": 4.29, "neighbours": 1, "spins": "opposed", "J_meV": -14.7}, {"pair": "Mn–Mn", "distance_Å": 4.41, "neighbours": 1, "spins": "opposed", "J_meV": -18.3}, {"pair": "Mn–Mn", "distance_Å": 7.18, "neighbours": 2, "spins": "parallel", "J_meV": -0.45}, {"pair": "Mn–Mn", "distance_Å": 7.18, "neighbours": 2, "spins": "parallel", "J_meV": -0.3}, {"pair": "Mn–Mn", "distance_Å": 8.05, "neighbours": 2, "spins": "opposed", "J_meV": -1.1}, {"pair": "Mn–Mn", "distance_Å": 8.22, "neighbours": 2, "spins": "opposed", "J_meV": -1.2}]}, "structure": {"cell": {"a": 8.693, "b": 7.011, "c": 6.733}, "sites": [["Na", "2a", 0, 0.1631, 0], ["Mn", "4b", 0.2466, 0.329, 0.4926], ["Ga", "2a", 0, 0.8178, 0.4896], ["Se", "2a", 0, 0.1516, 0.5781], ["Se", "2a", 0, 0.7827, 0.1335], ["Se", "4b", 0.2251, 0.6659, 0.6199]], "relaxed_in": "r²SCAN+rVV10", "starting_structure": "a calculated one from the Alexandria database"}, "ground_state": {"method": "r²SCAN+rVV10", "program": "dft", "energy_above_hull_meV_per_atom": 34, "magnetic_order": "antiferromagnetic"}, "notes_on_the_results": {"notes": ["In this calculation it is an insulator.", "All of one atom's couplings add up to: Mn +64.7 meV. In such a sum each counts as positive where it favours this order. The model fades them out between 7 and 14 Å, and each sum is of the faded ones, though the chief couplings are given whole. In the model, parallel spins lie 68 meV per spin above this order, with the structure held.", "In the model this order is stable against every small turn, so no spiral, canting or other order lies lower."]}, "run_times": {"this_property": ["r²SCAN single point (16 atoms, 36 k-points, spin-polarised, light settings): 32 s on 4 vCPUs (Intel Xeon).", "r²SCAN single point with exchange couplings (16 atoms, 54 k-points, spin-polarised): 5.1 min on 16 vCPUs (AMD EPYC).", "UppASD, classical Heisenberg Monte Carlo temperature scan with the model's ground state and spin waves (4 spins and 212 couplings per cell, supercells of some thousands of spins): 14 s on 16 vCPUs (Intel Xeon).", "Together these used 87 vCPU-minutes."]}}